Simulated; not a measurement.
{"formula": "Mg2IrPd", "space_group": "Fm-3m", "property": "plasma frequency and Fermi velocity", "method": {"name": "r²SCAN", "program": "The DFT code and BoltzTraP2 26.3.1", "known_error": "In our tests on 28 metals, its plasma frequencies missed the measured ones by 13% in the median and were mostly too high, most of all in the magnets Fe and FeSn, at 1.7 and 2.6 times the measured."}, "notes": ["BoltzTraP2 interpolated the bands from 286 irreducible k-points. The sums over the Fermi surface are at 300 K, without spin–orbit coupling. The plasma frequency is Drude's, unscreened. All electrons are taken to have one mean free path λ, which isn't calculated. Correlations that make electrons heavier are left out."], "structure": {"cell": {"a": 6.225}, "sites": [["Mg", "8c", 0.25, 0.25, 0.25], ["Ir", "4a", 0, 0, 0], ["Pd", "4b", 0.5, 0.5, 0.5]], "relaxed_in": "r²SCAN", "starting_structure": "a calculated one from the Alexandria database"}, "values": {"plasma_frequency_eV": 6.55, "rms_fermi_velocity_1e5_m_per_s": 8.4, "resistivity_times_mean_free_path_1e-16_ohm_m2": 10.4}, "ground_state": {"method": "r²SCAN", "program": "dft", "energy_above_hull_meV_per_atom": 39, "magnetic_order": "none"}, "notes_on_the_results": {"notes": ["On their own k-mesh, these sums have 0.35 states per eV and atom at the Fermi level."]}, "run_times": {"this_property": ["r²SCAN single point with band energies, 5 runs (4 atoms, 9×9×9 k-mesh): from 7 s (bands at 56 k-points) to 17 s (bands at 320 k-points) on 4 vCPUs (Intel Xeon), summing to 54 s.", "BoltzTraP2, band interpolation and Boltzmann transport, 3 runs (4 atoms, 4 bands): from 7 s (286 irreducible k-points) to 9 s (120 irreducible k-points) on 4 vCPUs (AMD EPYC), summing to 24 s.", "Together these used 5.2 vCPU-minutes."]}}